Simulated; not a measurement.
{"property": "migration barrier of a dopant or an impurity", "host": "SiC", "host_structure": "3C", "guest": "Cu", "defect": "interstitial Cu", "charge": 1, "unpaired_electrons": 0, "choice_of_charge": "A rough first look in r²SCAN tried the charges +2, +1 and 0, and set aside +2 and 0, for which it had no lowest form that held its carriers. This one was taken as the only one left. It needn't be the stable one at a given Fermi level.", "definition": "The highest point of the lowest path that was found on which the guest can travel without end in at least one direction, counted from the defect's lowest form (a form is a relaxed local minimum), at a fixed charge and spin. As for diffusion in equilibrium, the path needn't pass through that form, though a guest that starts there has to get out of it first. The guest may take a host atom's site while that atom stays beside it (within 3.3 Å for the lowest form, unless the path has a lower one, and about 4.7 Å on the way, or 0.3 Å more in the larger cell). It leaves out the energy to form the defect, and any trapping at others.", "method": "Plane-wave PAW DFT in our DFT code, on the host's r²SCAN lattice, with the supercell fixed and all atoms free. Forms were relaxed from many starts and joined by climbing-image elastic bands, in r²SCAN at 420 eV, in 128 sites with one mean-value k-point. The search then went on from its low forms and hops in 250 sites with one mean-value k-point. In all it took 44 relaxations and 19 bands in r²SCAN. r²SCAN's barrier is from single points on the deciding structures, at 520 eV with 2×2×2 k-points. HSE06's adds to each of those the change from r²SCAN to HSE06 in the 128-site cell, where both relaxed the forms and the bands. HSE06 had no search of its own. The barrier has no spin polarisation. Single points at 420 eV, with the searches' k-points, then tested the lowest form and the highest saddle against r²SCAN's triplet and, if that lay under 2.5 eV above, against a start with opposite spins. Warnings about magnetism can come from those. A charged cell has a uniform background, and no correction, which would nearly cancel in a barrier. There is no zero-point, thermal, spin–orbit or added dispersion term.", "known_errors": "Against measured barriers of interstitials, r²SCAN missed 13 in covalent semiconductors, mostly silicon, by 0.11 eV on average (at worst 0.75 too low); 5 of H, Li and He in TiO₂, SnO₂ and In₂O₃ by 0.42 eV on average (at worst 1.15 too low); and 10 loosely measured ones, most in nitrides, by 0.43 eV on average (at worst 1.15 too low). HSE06 did about as well. None was of a halogen or in HfO₂, ZrO₂ or Al₂O₃, and a measured barrier can include trapping or be along a harder direction. The search can miss a lower form or path. A second one, with other random starts and twice the effort, moved 3 of 97 barriers by over 0.1 eV. VASP, on the same structures, came within 0.02 eV of 18 r²SCAN barriers of closed-shell defects in hosts with a gap, on average, and 0.11 at worst.", "migration_barrier_eV": {"r2SCAN": 1.72, "HSE06": 1.69}, "r2SCAN_barrier_is_for_travel": "in all three dimensions", "directions": {"about": "These are r²SCAN's as relaxed, and those by extent count from form A. Directions and planes are in the conventional cell, and stand for their equivalents, which together may span more dimensions than one path does. All but the lowest had a lighter search, and so are upper bounds.", "r2SCAN_barriers_by_extent_of_travel_eV": {"in all three dimensions": 1.72}}, "path": {"about": "Structures and energies here are r²SCAN's as relaxed, before the final single points, and energies count from form A. A letter stands for all of a form's copies by symmetry, and a hop may be taken either way. Up to five of the lowest forms are listed, with those on the path. Other atoms than those named may lie well off their sites.", "forms": {"A": {"r2SCAN_energy_eV": 0.0, "is": "Cu between the sites. Nearest to the guest are 4 C at 1.97 Å and 6 Si at 2.30 Å."}, "B": {"r2SCAN_energy_eV": 1.63, "is": "Cu between the sites. Nearest to the guest are 4 Si at 2.08 Å and 6 C at 2.21 to 2.22 Å."}}, "hops": [{"hop": 1, "between": ["A", "B"], "largest_moves": "Cu by 1.9 Å", "r2SCAN_energies_along_it_eV": [0.0, 0.5, 1.4, 1.72, 1.63], "is_the_highest": true}], "a_sequence_of_hops_that_repeats": [1, 1], "at_the_highest_saddle": "Nearest to the guest are 3 C at 2.02 Å, 3 Si at 2.04 Å, 1 Si at 2.36 Å and 3 C at 2.50 Å."}, "r2SCAN_as_relaxed_by_sites_in_the_supercell_eV": {"128": 1.73, "250": 1.72, "128, for the larger cell's form and saddle": 1.73}, "structures": {"about": "The cells are the host's r²SCAN ones. The atoms are those within 4.5 Å of the guest, in Å from it, as r²SCAN relaxed them. The saddle needn't lie beside the lowest form.", "space_group": "F-43m (216)", "conventional_cell_ang": [[4.356, 0.0, 0.0], [0.0, 4.356, 0.0], [0.0, 0.0, 4.356]], "supercell_ang": [[0.0, 10.891, 10.891], [10.891, 0.0, 10.891], [10.891, 10.891, 0.0]], "lowest_form": ["Cu 0.00 0.00 0.00", "C 1.13 -1.14 1.14", "C 1.13 1.14 -1.14", "C -1.14 1.13 1.13", "C -1.14 -1.13 -1.13", "Si 2.30 0.00 0.00", "Si 0.00 -2.30 0.00", "Si 0.00 0.00 2.30", "Si 0.00 2.30 0.00", "Si 0.00 0.00 -2.30", "Si -2.30 0.00 0.00", "C 3.29 -1.10 -1.10", "C 3.29 1.10 1.10", "C 1.10 -3.29 -1.10", "C 1.10 -1.10 -3.29", "C 1.10 1.10 3.29", "C 1.10 3.29 1.10", "C -1.11 -1.10 3.29", "C -1.11 1.10 -3.29", "C -1.11 -3.29 1.10", "C -1.11 3.29 -1.10", "C -3.30 -1.10 1.10", "C -3.30 1.10 -1.10", "Si 2.18 -2.18 -2.18", "Si 2.18 2.18 2.18", "Si -2.19 -2.19 2.19", "Si -2.19 2.19 -2.19", "Si 2.20 -2.20 2.20", "Si 2.20 2.20 -2.20", "Si -2.21 2.20 2.20", "Si -2.21 -2.20 -2.20"], "highest_saddle": ["Cu 0.00 0.00 0.00", "C -0.27 0.27 1.99", "C -0.27 -1.99 -0.27", "C 1.99 0.27 -0.27", "Si -1.55 -0.94 0.94", "Si 0.94 -0.94 -1.55", "Si 0.94 1.55 0.94", "Si -1.36 1.36 -1.36", "C -2.47 0.24 -0.24", "C -0.24 2.48 -0.24", "C -0.24 0.24 -2.48", "Si 0.84 -0.84 3.03", "Si 0.84 -3.03 0.84", "Si 3.03 -0.84 0.84", "C 1.92 -1.92 1.92", "Si -1.36 1.36 3.03", "Si -1.36 -3.03 -1.36", "Si 3.04 1.36 -1.36", "C 2.00 2.51 2.00", "C 2.00 -2.00 -2.51", "C -2.51 -2.00 2.00", "Si -3.54 1.35 0.85", "Si -3.54 -0.85 -1.35", "Si -1.35 3.54 0.85", "Si -1.35 -0.85 -3.54", "Si 0.85 3.54 -1.35", "Si 0.85 1.35 -3.54", "C -2.44 2.44 1.93", "C -2.44 -1.93 -2.44", "C 1.93 2.44 -2.44", "C -2.43 2.43 -2.43"]}, "warnings_in_any_run_including_those_set_aside": {"cutoff_below_recommended": "The cutoff of 420 eV is below the recommended 500 eV.", "lost_moment": "An atom or the cell lost its initial magnetic moment.", "neb_end_point": "The last end point is at least 1.669 eV higher than another geometry on the same side of the energy maximum, so the barrier from this end point is underestimated.", "no_starting_moments": "The calculation may have missed a lower-energy magnetic state."}, "run_times": ["a first look at one charge, with several r²SCAN relaxations side by side, in our DFT code (129 atoms): 191 s on 16 vCPUs (AMD EPYC).", "a stretch of the search, which is many r²SCAN relaxations and elastic bands, in our DFT code, 3 runs (129 to 251 atoms): 629 to 1,091 s each on 16 vCPUs (AMD EPYC).", "r²SCAN single point, in our DFT code, 2 runs (129 atoms): 20 to 21 s each on 16 vCPUs (AMD EPYC).", "r²SCAN single point, at the higher cutoff and on the finer mesh, in our DFT code, 2 runs (251 atoms): 124 to 136 s each on 16 vCPUs (AMD EPYC).", "relaxations in r²SCAN and then in HSE06, in our DFT code (129 atoms): 85 s on 16 vCPUs (AMD EPYC).", "elastic bands in r²SCAN and then in HSE06, with their ends' relaxations, in our DFT code (129 atoms): 276 s on 16 vCPUs (AMD EPYC).", "HSE06 single point, in our DFT code (129 atoms): 60 s on 16 vCPUs (AMD EPYC).", "r²SCAN single points that test a closed shell against spin-polarised states, in our DFT code (251 atoms): 390 s on 16 vCPUs (AMD EPYC).", "r²SCAN and HSE06 single points that test a closed shell against spin-polarised states, in our DFT code, 2 runs (129 atoms): 312 to 392 s each on 16 vCPUs (AMD EPYC)."]}